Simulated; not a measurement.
{"series": "the step H in the O vacancy → the vacancy + H on a nearby anion, in a cell of charge +1, at the O vacancy of amorphous SiO₂ in a stack of amorphous SiO₂ on β-Ga₂O₃(-201), by its depth at interface 1, β-Ga₂O₃(-201) under amorphous SiO₂", "what_changes": "its depth, and with it the local bonds and strain, which differ from site to site", "about": "These values are gathered from the members' own records, and the series may have further members that aren't given here. A pair of members is compared in the methods that have both. The methods disagree on it if two put it in opposite orders, each by more than any stated margin, and it's otherwise too close to tell if one is within that margin. Signs are counted likewise. A percentage is null where the mean size is within the margin. Agreement between methods doesn't show that they're right.", "quantities": [{"quantity": "the barrier from the start, in eV", "methods_and_checks": ["Plane-wave PAW DFT, with waves that fade out about a cutoff of 510 eV and end at 561, the one k-point (¼, ¼, ¼) and 0.01 eV of Gaussian smearing. A learned potential proposed each route, and r²SCAN and HSE06 each relaxed its ends and its elastic band, unless a member's note says otherwise. The other hybrids are single points on HSE06's path, and the other functionals on r²SCAN's. Each member has its own lowest route, so the partner atoms can differ, as well as what the series changes. A route has a start and an end. Each is this route's own local minimum, with the reactants or the products side by side, and their lowest form can lie well under it. Against 10 measured activation energies of H₂'s reaction with dangling bonds and of the H's loss, with zero-point terms, HSE06 was 0.35 eV off on average (16% of their size). That missed our marks, but beat predicting no change between like cases. The others' mean misses were: HISS 0.36 eV (17%), r²SCAN 0.39 eV (18%). At the Si and Ge of a channel, its barriers counted from H₂ in the gas were on average 0.33 eV too low (21%), and its energies to free an H atom 0.48 eV too high (18%). Some of the measured barriers count from H₂ dissolved in the oxide, which could move that first error by 0.1 eV (6%) either way. Those are all in Si, SiGe, SiC or SiO₂, and no other material's, passivant's or step's energy was checked. On amorphous SiO₂ on β-Ga₂O₃(-201): In HSE06 the clean stack has filled states on O up to 0.4 eV over the crystal's valence edge, which can take a hole from a defect."], "members": [{"member": "at a depth of -1.0 Å (O124, which was bonded to three Ga and one Si)", "HSE06": 2.0, "HISS": 2.3, "r²SCAN": 1.97}, {"member": "at a depth of 0.4 Å (O185, which was bonded to two Ga and one Si)", "note": "In HSE06 and r²SCAN the program warned that an end may lie above its minimum, which would make the barrier from it too low. In HSE06 the path from the end has to climb at least 1.01 eV out of a well past the top, which is more than its barrier. So no rate is given that way. In HSE06 the path passes a well of at least 1.01 eV, so it is more than one step, and only one of its tops was climbed. In HSE06 and r²SCAN the path dips at least 0.20 eV under its start on that side of the top, so the barrier from that dip is higher. In r²SCAN the path from the end has to climb at least 0.88 eV out of a well past the top, which is more than its barrier. So no rate is given that way. In r²SCAN the path passes a well of at least 0.88 eV, so it is more than one step, and only one of its tops was climbed. In r²SCAN another route's end, with the products placed otherwise, lies 2.15 eV under this one's, so the barrier from there is that much higher.", "HSE06": 2.72, "HISS": 3.07, "r²SCAN": 2.71}], "agreement": {"margin": 0.05, "all methods": {"on_each_member's_sign": {"agree": 2, "disagree": 0}, "on_each_pair's_order": {"agree": 1, "disagree": 0}}, "HISS against HSE06": {"on_each_member's_sign": {"agree": 2, "disagree": 0}, "on_each_pair's_order": {"agree": 1, "disagree": 0}, "mean_difference": 0.325, "mean_absolute_difference_as_percent_of_the_mean_size": 13.8, "mean_absolute_difference_in_changes_between_members_as_percent_of_their_mean_size": 6.9}, "r²SCAN against HSE06": {"on_each_member's_sign": {"agree": 2, "disagree": 0}, "on_each_pair's_order": {"agree": 1, "disagree": 0}, "mean_difference": -0.02, "mean_absolute_difference_as_percent_of_the_mean_size": 0.8, "mean_absolute_difference_in_changes_between_members_as_percent_of_their_mean_size": 2.8}}}, {"quantity": "the reverse barrier, in eV", "methods_and_checks": ["Plane-wave PAW DFT, with waves that fade out about a cutoff of 510 eV and end at 561, the one k-point (¼, ¼, ¼) and 0.01 eV of Gaussian smearing. A learned potential proposed each route, and r²SCAN and HSE06 each relaxed its ends and its elastic band, unless a member's note says otherwise. The other hybrids are single points on HSE06's path, and the other functionals on r²SCAN's. Each member has its own lowest route, so the partner atoms can differ, as well as what the series changes. A route has a start and an end. Each is this route's own local minimum, with the reactants or the products side by side, and their lowest form can lie well under it. Against 10 measured activation energies of H₂'s reaction with dangling bonds and of the H's loss, with zero-point terms, HSE06 was 0.35 eV off on average (16% of their size). That missed our marks, but beat predicting no change between like cases. The others' mean misses were: HISS 0.36 eV (17%), r²SCAN 0.39 eV (18%). At the Si and Ge of a channel, its barriers counted from H₂ in the gas were on average 0.33 eV too low (21%), and its energies to free an H atom 0.48 eV too high (18%). Some of the measured barriers count from H₂ dissolved in the oxide, which could move that first error by 0.1 eV (6%) either way. Those are all in Si, SiGe, SiC or SiO₂, and no other material's, passivant's or step's energy was checked. On amorphous SiO₂ on β-Ga₂O₃(-201): In HSE06 the clean stack has filled states on O up to 0.4 eV over the crystal's valence edge, which can take a hole from a defect."], "members": [{"member": "at a depth of -1.0 Å (O124, which was bonded to three Ga and one Si)", "HSE06": 0.46, "HISS": 0.47, "r²SCAN": 0.37}, {"member": "at a depth of 0.4 Å (O185, which was bonded to two Ga and one Si)", "note": "In HSE06 and r²SCAN the program warned that an end may lie above its minimum, which would make the barrier from it too low. In HSE06 the path from the end has to climb at least 1.01 eV out of a well past the top, which is more than its barrier. So no rate is given that way. In HSE06 the path passes a well of at least 1.01 eV, so it is more than one step, and only one of its tops was climbed. In HSE06 and r²SCAN the path dips at least 0.20 eV under its start on that side of the top, so the barrier from that dip is higher. In r²SCAN the path from the end has to climb at least 0.88 eV out of a well past the top, which is more than its barrier. So no rate is given that way. In r²SCAN the path passes a well of at least 0.88 eV, so it is more than one step, and only one of its tops was climbed. In r²SCAN another route's end, with the products placed otherwise, lies 2.15 eV under this one's, so the barrier from there is that much higher.", "HSE06": 0.25, "HISS": 0.31, "r²SCAN": 0.16}], "agreement": {"margin": 0.05, "all methods": {"on_each_member's_sign": {"agree": 2, "disagree": 0}, "on_each_pair's_order": {"agree": 1, "disagree": 0}}, "HISS against HSE06": {"on_each_member's_sign": {"agree": 2, "disagree": 0}, "on_each_pair's_order": {"agree": 1, "disagree": 0}, "mean_difference": 0.035, "mean_absolute_difference_as_percent_of_the_mean_size": 9.9, "mean_absolute_difference_in_changes_between_members_as_percent_of_their_mean_size": 23.8}, "r²SCAN against HSE06": {"on_each_member's_sign": {"agree": 2, "disagree": 0}, "on_each_pair's_order": {"agree": 1, "disagree": 0}, "mean_difference": -0.09, "mean_absolute_difference_as_percent_of_the_mean_size": 25.4, "mean_absolute_difference_in_changes_between_members_as_percent_of_their_mean_size": 0.0}}}, {"quantity": "the reaction energy, in eV", "methods_and_checks": ["Plane-wave PAW DFT, with waves that fade out about a cutoff of 510 eV and end at 561, the one k-point (¼, ¼, ¼) and 0.01 eV of Gaussian smearing. A learned potential proposed each route, and r²SCAN and HSE06 each relaxed its ends and its elastic band, unless a member's note says otherwise. The other hybrids are single points on HSE06's path, and the other functionals on r²SCAN's. Each member has its own lowest route, so the partner atoms can differ, as well as what the series changes. A route has a start and an end. Each is this route's own local minimum, with the reactants or the products side by side, and their lowest form can lie well under it. Against 10 measured activation energies of H₂'s reaction with dangling bonds and of the H's loss, with zero-point terms, HSE06 was 0.35 eV off on average (16% of their size). That missed our marks, but beat predicting no change between like cases. The others' mean misses were: HISS 0.36 eV (17%), r²SCAN 0.39 eV (18%). At the Si and Ge of a channel, its barriers counted from H₂ in the gas were on average 0.33 eV too low (21%), and its energies to free an H atom 0.48 eV too high (18%). Some of the measured barriers count from H₂ dissolved in the oxide, which could move that first error by 0.1 eV (6%) either way. Those are all in Si, SiGe, SiC or SiO₂, and no other material's, passivant's or step's energy was checked. On amorphous SiO₂ on β-Ga₂O₃(-201): In HSE06 the clean stack has filled states on O up to 0.4 eV over the crystal's valence edge, which can take a hole from a defect."], "members": [{"member": "at a depth of -1.0 Å (O124, which was bonded to three Ga and one Si)", "HSE06": 1.54, "HISS": 1.83, "r²SCAN": 1.61}, {"member": "at a depth of 0.4 Å (O185, which was bonded to two Ga and one Si)", "note": "In HSE06 and r²SCAN the program warned that an end may lie above its minimum, which would make the barrier from it too low. In HSE06 the path from the end has to climb at least 1.01 eV out of a well past the top, which is more than its barrier. So no rate is given that way. In HSE06 the path passes a well of at least 1.01 eV, so it is more than one step, and only one of its tops was climbed. In HSE06 and r²SCAN the path dips at least 0.20 eV under its start on that side of the top, so the barrier from that dip is higher. In r²SCAN the path from the end has to climb at least 0.88 eV out of a well past the top, which is more than its barrier. So no rate is given that way. In r²SCAN the path passes a well of at least 0.88 eV, so it is more than one step, and only one of its tops was climbed. In r²SCAN another route's end, with the products placed otherwise, lies 2.15 eV under this one's, so the barrier from there is that much higher.", "HSE06": 2.47, "HISS": 2.76, "r²SCAN": 2.55}], "agreement": {"margin": 0.05, "all methods": {"on_each_member's_sign": {"agree": 2, "disagree": 0}, "on_each_pair's_order": {"agree": 1, "disagree": 0}}, "HISS against HSE06": {"on_each_member's_sign": {"agree": 2, "disagree": 0}, "on_each_pair's_order": {"agree": 1, "disagree": 0}, "mean_difference": 0.29, "mean_absolute_difference_as_percent_of_the_mean_size": 14.5, "mean_absolute_difference_in_changes_between_members_as_percent_of_their_mean_size": 0.0}, "r²SCAN against HSE06": {"on_each_member's_sign": {"agree": 2, "disagree": 0}, "on_each_pair's_order": {"agree": 1, "disagree": 0}, "mean_difference": 0.075, "mean_absolute_difference_as_percent_of_the_mean_size": 3.7, "mean_absolute_difference_in_changes_between_members_as_percent_of_their_mean_size": 1.1}}}]}